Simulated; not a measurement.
{"step": "Al(acac)(CH3)2* → Al(CH3)2* + acac*", "abbreviations": {"acac": "acetylacetonate, C5H7O2"}, "face": "Cu(111)", "about": "Part of a network of reactions for the thermal atomic layer deposition of Cu on itself. The slab was cut from the crystal at rev-vdW-DF2's lattice (a = 3.608 Å), and is 6.2 Å thick, with its lowest 50% of atoms held. In rev-vdW-DF2's tests of this slab with Cl, CO and an adatom, a finer k-mesh than the energies' moved an energy of adsorption by up to 0.02 eV (1.4%), a wider cell (where the site was the same) by 0.03 eV (2.2%), and more held layers by 0.04 eV (3.0%), where the percentages are of those energies' mean size.", "method": "Plane-wave PAW DFT in our DFT code. rev-vdW-DF2 made the structures and vibrations, from starts that learned potentials proposed, and r²SCAN+rVV10, optB88-vdW and RPBE are single points on those structures. optB88-vdW is close kin to rev-vdW-DF2, so their agreement shows little, and RPBE has no dispersion, so it binds large fragments too weakly. A star marks what is adsorbed. Each fragment is alone in its cell on a clean face, where a film that grows is crowded and rough. Energies are electronic, with no zero-point energy unless they say so. The slab is Cu100, with its lowest 50 atoms held, in a cell of 1.41 nm² by 27.5 Å, with a dipole correction. Its k-mesh is 2×2 shifted for structures and 3×3 shifted for energies, which are extrapolated from a Gaussian smearing of 0.2 eV. Each energy had a search for lower electronic states. rev-vdW-DF2's also tested for a magnet, and the other methods have spin only where it found one. Wavenumbers are with the slab held still, so by the reduced mass the stretch of a bond to one of its atoms is too low, by up to about half where that atom is much the lighter. Reactants and products are each at their lowest found, and apart, from runs that aren't among those timed here. Free molecules and solids were relaxed in rev-vdW-DF2 too, in cells and meshes of their own, and each method has one cutoff for them and the slab. Atoms count as bonded within 1.22 times the sum of their covalent radii plus 0.1 Å, and hollows of different stacking aren't told apart.", "search": "The learned potential PET-MAD began 64 scans, and refined the lowest. Another learned potential climbed from 32 copies of the lowest tops. DFT tried 2 of the lowest paths, and a lower one may exist. Moves between sites and conformers are taken to be faster than the step. One calculator jumped between all these structures, which is the likely cause of any warning on its trajectory's energy.", "known_errors": ["Against 15 barriers of small molecules on Ru, Rh, Ir and NiAl, derived from measurements (three are those of functionals that match molecular beams, one of them RPBE), the mean absolute error was 0.41 eV (46% of the mean size) in rev-vdW-DF2, 0.50 (55%) in r²SCAN+rVV10, 0.35 (39%) in optB88-vdW and 0.16 (18%) in RPBE. On average rev-vdW-DF2 put the 7 from the gas 0.56 eV (77%) too low, the 5 splittings on the surface 0.29 eV (31%) too low and the 3 recombinations 0.28 eV (22%) too high. In rev-vdW-DF2, 29 differences between them of over 0.2 eV (0.87 on average) were 58% off, and 86% had the right sign. So rev-vdW-DF2 missed our pass mark (0.2 eV and 25%, with differences under 50% off and 85% right in sign). RPBE met it. Trends between faces are barely tested. No measured case had a halogen, a precursor or a large ligand, or was on Mo or a silicide.", "In all 26 whole reactions that were checked against tabulated enthalpies (of metal halides, carbonyls and RuO₄), all four methods put the way from the gaseous precursor to the film too far uphill, by a mean 1.6 to 1.9 eV a molecule (47% to 57% of the mean size). Their spread doesn't show this error, and how it's shared among the steps is unknown.", "A random 162 steps were searched again on PET-MAD alone, about three times as hard and from another seed. In rev-vdW-DF2 its top was over 0.1 eV lower (about 14% of a typical barrier) in 24, and that much higher in 11. Only 10 of the lower ones were converged saddles that lead to the products, and those were at most 0.5 eV lower.", "As a test of the program alone, VASP made r²SCAN+rVV10 single points on the same structures for 1099 steps of smaller fragments without spin. Its barriers differed from our DFT code's by a mean 0.004 eV (0.6% of their mean size), and by at most 0.03."], "outcome": "The top is a saddle that was converged on DFT's forces, with a negative curvature along its mode. DFT relaxations from its two sides gave the structures before and after it. Those could stop at 0.05 eV/Å, so either may be a shelf and no true minimum. It's the highest point of a path of several stages, not all of which DFT followed.", "top_above_the_reactants_eV": {"rev-vdW-DF2": 1.5, "r²SCAN+rVV10": 1.29, "optB88-vdW": 1.56, "RPBE": 2.06, "range": "0.77 eV, 48% of their mean size (0.27 eV without RPBE)"}, "top_above_the_free_molecule_eV": {"rev-vdW-DF2": 0.78, "r²SCAN+rVV10": 0.34, "optB88-vdW": 0.66, "RPBE": 2.44, "range": "2.10 eV, 199% of their mean size (0.44 eV without RPBE)", "signs": "agree"}, "reaction_energy_eV": {"rev-vdW-DF2": 1.52, "r²SCAN+rVV10": 1.28, "optB88-vdW": 1.61, "RPBE": 1.97, "range": "0.69 eV, 43% of their mean size (0.33 eV without RPBE)", "signs": "agree"}, "rates": {"about": "By transition-state theory, at kT/h over the highest in free energy of the top and the two sides, with no tunnelling, diffusion or count of equivalent paths. Where two fragments meet, a constant is per site, and is to be multiplied by both coverages. The adsorbate's atoms vibrate harmonically on a rigid slab, with imaginary modes and those under 50 cm⁻¹ raised to that, which understates the entropy of what is loosely bound.", "°C": [200, 300, 400], "forward": {"rev-vdW-DF2_zero_point_change_to_the_top_eV": -0.06, "rev-vdW-DF2_prefactor_over_the_top_at_300_°C_per_s": "4.5e+12", "log10_rate_constant_per_s": {"rev-vdW-DF2": [-2.8, 0.0, 1.9], "r²SCAN+rVV10": [-0.6, 1.8, 3.5], "optB88-vdW": [-3.4, -0.6, 1.4], "RPBE": [-8.7, -4.9, -2.3], "range": [8.1, 6.7, 5.8], "range_without_RPBE": [2.8, 2.4, 2.1]}}, "backward": {"rev-vdW-DF2_zero_point_change_to_the_top_eV": 0.0, "rev-vdW-DF2_prefactor_over_the_top_at_300_°C_per_s": "4.3e+11", "log10_rate_constant_per_s": {"rev-vdW-DF2": [11.8, 11.8, 11.8], "r²SCAN+rVV10": [11.5, 11.5, 11.5], "optB88-vdW": [12.1, 12.0, 12.0], "RPBE": [10.6, 10.8, 10.9], "range": [1.5, 1.2, 1.1], "range_without_RPBE": [0.6, 0.5, 0.5]}}, "from_the_gas": {"about": "Of an ideal gas that is trapped at every collision, and then either leaves or takes this step, on 15 sites a nm².", "collisions_per_site_and_s_at_10_Pa": [6500.0, 5900.0, 5400.0], "log10_chance_per_collision": {"rev-vdW-DF2": [-12.6, -11.1, -9.9], "r²SCAN+rVV10": [-7.9, -7.2, -6.6], "optB88-vdW": [-11.4, -10.0, -9.1], "RPBE": [-30.3, -25.7, -22.4], "range": [22.4, 18.5, 15.8], "range_without_RPBE": [4.7, 3.9, 3.3]}}}, "in_rev-vdW-DF2": {"apart": {"Al(acac)(CH3)2*": "no bond to the slab", "Al(CH3)2*": "Al to 3 Cu", "acac*": "O to 2 Cu (×2)"}, "along_the_path": {"before": {"eV_against_the_top_on_the_structures_mesh": -0.79, "parting_Al1–O15_Å": 1.83, "bonded": "Al to 3 Cu; O to 1 Cu"}, "top": {"eV_against_the_top_on_the_structures_mesh": 0.0, "parting_Al1–O15_Å": 3.17, "bonded": "Al to 3 Cu; O to 1 Cu; O to 2 Cu"}, "after": {"eV_against_the_top_on_the_structures_mesh": -0.05, "parting_Al1–O15_Å": 4.08, "bonded": "Al to 3 Cu; O to 2 Cu (×2)"}}, "at_the_top": {"bonds_to_the_slab_Å": {"Al1–Cu(s)": [2.5, 2.57, 2.94], "O15–Cu(s)": [2.1], "O23–Cu(s)": [2.08, 2.12]}, "own_bonds_Å": {"Al1–C2": 1.98, "Al1–C6": 1.99, "C10–C14": 1.5, "C14–O15": 1.28, "C14–C16": 1.41, "C16–C18": 1.4, "C18–C19": 1.5, "C18–O23": 1.3}, "bader_charge_e": -0.18, "bader_charges_e": {"Al1": 1.93, "C2": -0.69, "C6": -0.7, "C10": -0.0, "C14": 0.77, "O15": -1.15, "C16": -0.05, "C18": 0.71, "C19": 0.01, "O23": -1.15}, "work_function_eV": {"clean": 5.04, "with_it": 4.36}, "d_band_centre_of_the_bonded_atoms_when_clean_eV": -2.45, "largest_move_of_a_slab_atom_Å": 0.17, "wavenumbers_cm-1": "66i 34 41 47 64 66 73 88 93 100 109 115 128 144 150 156 170 190 219 238 364 410 502 525 542 566 589 619 629 635 645 706 776 914 919 993 998 1002 1008 1148 1156 1181 1238 1330 1335 1339 1376 1384 1385 1395 1406 1413 1417 1423 1486 1515 2907 2910 2912 2914 2981 2983 2986 2988 3006 3011 3042 3047 3101", "structure_Å": "Al1 0.00 0.00 2.16; C2 1.07 1.29 3.21; H3 1.98 1.65 2.71; H4 0.44 2.18 3.44; H5 1.35 0.82 4.17; C6 -1.21 -1.17 3.22; H7 -0.90 -1.19 4.28; H8 -1.27 -2.21 2.85; H9 -2.23 -0.75 3.17; C10 2.05 -2.85 3.60; H11 2.39 -3.58 4.35; H12 1.49 -3.39 2.81; H13 1.36 -2.14 4.06; C14 3.19 -2.12 2.95; O15 2.90 -1.27 2.02; C16 4.51 -2.37 3.39; H17 4.61 -3.01 4.27; C18 5.71 -1.93 2.81; C19 7.02 -2.27 3.44; H20 7.64 -1.36 3.52; H21 7.57 -2.96 2.78; H22 6.91 -2.73 4.43; O23 5.77 -1.26 1.70; Cu(s) 0.70 0.96 -0.04; Cu(s) -0.56 -1.26 -0.01; Cu(s) -1.82 0.94 0.05; Cu(s) 1.94 -1.28 0.16; Cu(s) 4.50 -1.25 0.06; Cu(s) 7.13 -1.26 0.08"}}, "notes": ["Whatever has over nine atoms other than H is in a wider cell than the rest. Each energy is taken against its own cell's clean slab.", "In RPBE the reactant lies above the free molecule at this structure, so that method's rates here mean little.", "No barrier was sought between the gas and its adsorbed state.", "In optB88-vdW the top lies below the reactants or the products, so the barrier is only the rise to the higher of those."], "run_times": ["a search for a fragment's poses with the learned potential PET-MAD (123 atoms): 1,592 s on 16 vCPUs (AMD EPYC).", "a search for a step's saddles with the learned potential PET-MAD (123 atoms): 6,295 s on 16 vCPUs (AMD EPYC).", "rev-vdW-DF2 search for a saddle and its ends in our DFT code, with the learned potential PET-MAD choosing the steps (123 atoms): 3,245 s on 16 vCPUs (Intel Xeon).", "rev-vdW-DF2 relaxation of a slab in our DFT code (100 atoms): 52 s on 16 vCPUs (AMD EPYC).", "rev-vdW-DF2 single point on a slab in our DFT code, with a search for lower electronic states, 3 runs (100 to 123 atoms): 37 to 2,287 s each on 16 vCPUs (AMD EPYC, Intel Xeon).", "r²SCAN+rVV10 single point on a slab in our DFT code, with a search for lower electronic states, 2 runs (100 to 123 atoms): 196 to 1,284 s each on 16 vCPUs (AMD EPYC, Intel Xeon).", "optB88-vdW single point on a slab in our DFT code, with a search for lower electronic states, 2 runs (100 to 123 atoms): 137 to 139 s each on 16 vCPUs (AMD EPYC, Intel Xeon).", "RPBE single point on a slab in our DFT code, with a search for lower electronic states, 2 runs (100 to 123 atoms): 89 to 309 s each on 16 vCPUs (Intel Xeon).", "searches for saddles and their ends with a learned potential, and not DFT (123 atoms): 38 s on one shared H100.", "rev-vdW-DF2 force constants of an adsorbate by finite differences in our DFT code, 4 runs (123 atoms): 1,308 to 3,235 s each on 16 vCPUs (AMD EPYC, Intel Xeon)."]}